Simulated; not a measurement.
{"formula": "LaY(AsO4)2", "space_group": "I-4", "property": "surface energy and band edges", "of": {"face": "(0 0 1)", "terminations": ["2 O, with YAs at 0.86 Å beneath it as cut", "2 O, with LaAs at 0.93 Å beneath it as cut"]}, "method": {"name": "r²SCAN on a slab, with HSE06 for the band edges that are marked so", "program": "dft", "known_error": "In our tests on ten faces, ionisation energies were on average 0.4 eV off in HSE06 and 0.8 in r²SCAN, and up to 1.1 and 1.7 too low (MgO), and seven faces' affinities 0.3 and 0.4 eV off on average, and up to 0.9 and 1.2; the surface energy is untested."}, "notes": ["The band edges are the crystal's own, and leave out the face's states in the gap, which either side may hold.", "The cut breaks 7.7 La–O (2.52 Å) and 7.7 Y–O (2.44 Å) bonds per nm², for the two new faces together.", "The slab's two sides differ, so its energy and stress are their means, and any pair of numbers is in the order of the terminations.", "The slab is bare and stoichiometric. A learned potential (PET-OMat) chose its cut and starting positions, from which r²SCAN relaxed it, with its middle held. A reconstruction may have been missed.", "The remaining notes are on the crystal's structure and ground state.", "The gap in r²SCAN is typically 20 to 30% too narrow, by our tests."], "values": {"mean_surface_energy_J_per_m2": 0.81, "ionisation_energy_eV": [7.89, 7.26], "electron_affinity_eV": [3.0, 2.37], "ionisation_energy_hse06_eV": [8.73, 8.08], "electron_affinity_hse06_eV": [2.61, 1.96], "filled_surface_states_above_valence_top_eV": 0.33, "mean_tensile_surface_stress_averaged_over_directions_N_per_m": 2.0, "outer_atoms_move_out_from_slab_middle_A": [{"O": 0.01}, {"O": -0.07}]}, "structure": {"cell": {"a": 5.094, "c": 11.561}, "sites": [["La", "2a", 0, 0, 0], ["Y", "2c", 0, 0.5, 0.25], ["As", "2b", 0, 0, 0.5], ["As", "2d", 0, 0.5, 0.75], ["O", "8g", 0.129, 0.2477, 0.4199], ["O", "8g", 0.147, 0.7465, 0.8245]], "relaxed_in": "r²SCAN", "starting_structure": "a calculated one from the Alexandria database", "slab": {"atoms": 36, "thickness_A": 17.3, "surface_cell": {"a": 5.09, "b": 5.09, "gamma": 90.0}}}, "ground_state": {"method": "r²SCAN", "program": "dft", "energy_above_hull_meV_per_atom": 24, "magnetic_order": "none"}, "run_times": {"this_property": ["The learned potential PET-OMat, first guess at the structure, which DFT may not use (12 atoms): 10 s on 4 vCPUs (AMD EPYC).", "The learned potential PET-OMat, screening and relaxations of candidate slabs, 3 runs (at most 128 atoms): from 2.0 min (1 face) to 10 min (13 faces) on 16 vCPUs (AMD EPYC), summing to 16 min.", "r²SCAN single point, 8 runs: from 18 s (12 atoms, 80 k-points) to 82 s (36 atoms, 16 k-points, cell with vacuum) on 4 vCPUs (Intel Xeon), summing to 5.1 min.", "r²SCAN single point, 7 runs (cell with vacuum): from 12 s (36 atoms, 12 k-points) to 69 s (72 atoms, 9 k-points) on 16 vCPUs, summing to 3.5 min.", "r²SCAN relaxation in a fixed cell, 6 runs (cell with vacuum): from 8 s (24 atoms, 16 k-points, 5 steps) to 1.9 min (48 atoms, 9 k-points, 10 steps) on 16 vCPUs, summing to 5.6 min.", "r²SCAN single point with band energies, 3 runs (cell with vacuum): from 36 s (60 atoms, 12 k-points, bands at 29 k-points) to 1.9 min (72 atoms, 9 k-points, bands at 20 k-points) on 16 vCPUs, summing to 3.6 min.", "r²SCAN single point with band energies, 2 runs (12 atoms, bands at 1 k-point): 7 s (32 k-points) and 10 s (4×4×4 k-mesh) on 4 vCPUs (Intel Xeon).", "HSE06 single point with band energies (12 atoms, 32 k-points, bands at 3 k-points): 9 s on 16 vCPUs (Intel Xeon).", "HSE06 single point, 3 runs (cell with vacuum): from 20 s (48 atoms, 4 k-points) to 62 s (36 atoms, 6 k-points) on 16 vCPUs, summing to 2.0 min.", "Together these used 8.5 vCPU-hours.", "These runs were for 3 cuts of its faces together."]}}